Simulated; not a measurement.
{"formula": "CaCu2S2", "space_group": "P-3m1", "property": "point defect", "of": {"defect": "P on S's site"}, "method": {"name": "r²SCAN supercell at one k-point, searched from several starting structures in PBEsol, corrected for its size, and set against HSE06's band edges", "program": "VASP 6.6.1, with our DFT code for the band edges and the permittivity, and pydefect 0.10.1 for the correction", "known_error": "Twenty-four acceptors' levels were 0.26 eV from measured ones on average, and mostly too deep; formation energies were 0.5 eV off for Schottky and Frenkel pairs, nearly all in halides, and a like calculation of neutral oxygen vacancies was 0.8 eV off."}, "notes": ["Charges from +1 to −1 were calculated, in a supercell of 60 atoms whose images lie 10.1 Å apart. There, at one mean-value k-point, away from Γ, VASP relaxed nine defect structures with PBEsol, and then, with r²SCAN, the best at each charge that the defect held. A relaxation stops, often at its first step in the second functional, once it is predicted to gain under 4 meV more in the first or 8 meV in the second, and that gain is counted. One that runs out of steps may have up to 50 meV left. The size correction (after Kumagai and Oba) uses a static permittivity of 12.3 to 13.0 by axis.", "The remaining notes are on the crystal's structure and ground state.", "r²SCAN puts Cu's and Ag's filled d levels too high, so such a compound's gap is typically 0.6 to 1.1 eV too narrow, and can close."], "caution": "Some of these results are doubtful; see the notes after them.", "structure": {"cell": {"a": 3.894, "c": 6.506}, "sites": [["Ca", "1a", 0, 0, 0], ["Cu", "2d", "1/3", "2/3", 0.3744], ["S", "2d", "1/3", "2/3", 0.7412]], "relaxed_in": "r²SCAN", "starting_structure": "a measured one from the Crystallography Open Database"}, "values": {"host_band_gap_eV": 2.42, "stable_charges": [0, -1], "transition_levels": [{"charges": "0/-1", "above_valence_band_eV": 0.18, "below_conduction_band_eV": 2.24, "kind": "probably a shallow acceptor"}], "formation_energy_with_fermi_level_at_valence_band_top_eV": {"0": 1.94, "-1": 2.12}, "formation_energy_with_fermi_level_in_mid_gap_eV": 0.91, "growth_for_these_energies": {"favours_the_defect": "most", "chemical_potentials_from_elements_at_0_K_eV": {"P": -0.37, "S": -0.67}, "in_equilibrium_with": ["the phases into which the crystal would decompose, in its place", "elemental Cu", "solid Cu₃S₂ (structure by analogy)", "solid Cu₂P from Alexandria"]}, "unpaired_electrons": {"0": 1, "-1": 0}}, "ground_state": {"method": "r²SCAN", "program": "our DFT code", "energy_above_hull_meV_per_atom": 17, "magnetic_order": "none"}, "notes_on_the_results": {"notes": ["Aligned by the mean electrostatic potential, HSE06's valence-band top lies 0.69 eV below r²SCAN's, and its conduction-band bottom 0.10 eV above r²SCAN's, whose gap is 1.63 eV with the supercell's settings. Unless it is said below, a deep level stays put while those edges move, so its depth changes by that edge's shift.", "At a charge of 0 the hole has a wide orbital made of the band's own states, so that hole's energy is counted from the valence-band top, and moves with it from r²SCAN to HSE06.", "At a charge of −1, it has 4 Cu at 2.26 to 2.30 Å and 3 Ca at 2.79 Å, where S had 4 Cu at 2.37 Å and 3 Ca at 2.81 Å. At a charge of 0, with one unpaired electron and 40% of the atoms' spin on four Cu and one P, it has 4 Cu at 2.25 to 2.30 Å and 3 Ca at 2.80 to 2.83 Å, where S had 4 Cu at 2.37 Å and 3 Ca at 2.81 Å.", "These energies put the crystal 17 meV per atom above its competing phases of other formulas, which is within the functional's error, so it is taken as level with them, which narrows the chemical potentials' range or fixes them.", "The following capture's numbers are only for information, and aren't settled, since a carrier has a wide orbital, which so small a cell confines. At a charge of 0 the defect can capture an electron from the conduction-band bottom, which frees 2.24 eV. The atoms then move, by 0.9 amu^½ Å in mass-weighted distance, and give 0.13 eV to phonons, so the emission peaks at 2.11 eV. Of that relaxation, 0.09 eV is the correction for the cell's size, mostly for the ions' polarisation beyond it. The motion and its forces are only those within the cell. They relax too little within the cell for the phonons' energy to be told from noise, but by a classical estimate the band is 0.19 eV wide at half its height at 300 K. As it came, that energy is 33 meV, for a Huang–Rhys factor of 4.0, which is only for information. The two states' parabolas cross 8.6 eV up, which is the classical barrier to capture without light. Any error in HSE06's gap passes into these energies.", "With the Fermi level at the valence-band top, the formation energy is 2.07 eV at a charge of +1. By these runs that charge is never stable, and in a larger cell the defect may not keep it.", "With the Fermi level less than 0.30 eV below the conduction-band bottom its energy is below zero, so it would form until it had pushed the Fermi level back.", "The level (0/−1) is probably shallow, since nearly all of its depth is the correction for the cell's size. Only the nearest neighbours are listed, so longer bonds may be left out. HSE06 often makes so wide a gap too narrow, by a few tenths of an eV or, in the widest, by over 2 eV, so levels may lie further from one edge or both than is given, and one just inside the true gap may be missed. The edges' error also passes into the formation energies of charged states, and of those with a shallow or localised carrier.", "The remaining notes are on the crystal's structure and ground state.", "Only estimates put some other structures of this formula higher, so one may still be lower. They rest partly on a stored DFT result in our DFT code's r²SCAN+rVV10, shifted by a fit to the scale of our DFT code's r²SCAN, and partly on a structure that a learned potential relaxed, and DFT didn't."]}, "run_times": {"this_property": ["Our DFT code, r²SCAN single point (5 atoms, 144 k-points): 5 s on 4 vCPUs (AMD EPYC).", "Our DFT code, HSE06 single point with band energies (5 atoms, 144 k-points, bands at 2 k-points): 21 s on 16 vCPUs (AMD EPYC).", "Our DFT code, r²SCAN single point with band energies (5 atoms, 243 k-points, bands at 4 k-points): 5 s on 4 vCPUs (AMD EPYC).", "Our DFT code, r²SCAN DFPT Γ-point phonons, permittivity and Born charges with their ground state (5 atoms, 196 k-points, further k-points of its own for the field's response): 46 s on 4 vCPUs (AMD EPYC).", "pydefect, finite-size charge corrections, 12 runs: 2 to 3 s each on 4 vCPUs (AMD EPYC), summing to 29 s.", "Its runs, timed or not, include those on the perfect crystal, and any on an element, but not those behind its hull of competing phases."]}}